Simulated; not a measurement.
{"formula": "RhHf2N2", "space_group": "I4/mmm", "property": "relaxed structure and formation energy", "method": {"name": "r²SCAN", "program": "dft", "known_error": "On compounds other than oxides and halides in our tests, it missed measured formation enthalpies by 0.06 eV per atom and volumes by 1.6% on average. Its competing phases and elements may have used one too. Put on one zero, their energies agreed within 0.13 meV per atom in nine of ten, but about one magnetic run in fifty ended in another state."}, "notes": ["A learned potential took the relaxation's first steps, and DFT finished it. No distortion of lower symmetry was looked for, except any that an order of spins or orbitals brings, so the crystal may be unstable against one.", "The values with spin–orbit coupling rest on a further run, with no atom moved. All the others leave it out.", "The hull is built from a list of measured and predicted phases of these elements, in the same method. Most of those were relaxed by a learned potential and then loosely by DFT, which in a few left the potential's cell as it was.", "In our tests the cohesive energies of 22 transition metals missed by 0.4 eV per atom on average, and a compound carries its elements' errors in proportion.", "The states at the Fermi level are averaged over about 0.1 eV.", "The formation energy is relative to fcc Rh, hcp Hf and N₂ molecules.", "Our list of phases has no other structure of this formula, so none was compared."], "values": {"formation_energy_eV_per_atom": -1.637, "energy_above_hull_meV_per_atom": 0, "cohesive_energy_eV_per_atom": 7.19, "band_gap_eV": 0.0, "states_at_fermi_level_per_eV_per_atom": 0.26, "unenhanced_sommerfeld_coefficient_mJ_per_K2_per_mol_of_atoms": 0.61, "density_g_per_cm3": 13.21, "volume_Å3_per_atom": 12.27, "magnetic_order": "none", "formation_energy_with_spin_orbit_eV_per_atom": -1.633, "band_gap_with_spin_orbit_eV": 0.0, "states_at_fermi_level_with_spin_orbit_per_eV_per_atom": 0.26, "dimensions_of_bonding": 3, "is_polar": false, "nearest_neighbours_Å": {"Rh–N": 2.1, "Hf–N": 2.22}, "neighbours": {"Rh": "2 N at 2.10 Å (180° apart) and 8 Hf at 2.89 Å", "Hf": "5 N (1 at 2.22 and 4 at 2.25 Å), 4 Rh at 2.89 Å and 8 Hf (4 at 3.16 and 4 at 3.35 Å)", "N": "1 Rh at 2.10 Å and 5 Hf (1 at 2.22 and 4 at 2.25 Å)"}, "shortest_distances_of_other_pairs_Å": {"Rh–Rh": 3.16}, "lowest_mixture_of_other_formulas": [{"formula": "Hf7N8", "space_group": "P-1", "share_of_atoms": 0.5, "formation_energy_eV_per_atom": -1.907, "structure_is_from": "OQMD"}, {"formula": "HfRh3", "space_group": "Pm-3m", "share_of_atoms": 0.267, "formation_energy_eV_per_atom": -0.779, "structure_is_from": "the Materials Project"}, {"formula": "Hf3N4", "space_group": "Pnma", "share_of_atoms": 0.233, "formation_energy_eV_per_atom": -1.873, "structure_is_from": "the Materials Project"}], "energy_above_that_mixture_meV_per_atom": -39}, "structure": {"cell": {"a": 3.16, "c": 12.286}, "sites": [["Rh", "2a", 0, 0, 0], ["Hf", "4e", 0, 0, 0.3514], ["N", "4e", 0, 0, 0.1708]], "relaxed_in": "r²SCAN", "before_relaxation": {"source": "a guess, made by putting other elements into another crystal's structure, and relaxing or resizing it with learned potentials", "space_group": "I4/mmm", "cell": {"a": 3.165, "c": 12.271}, "sites": [["Rh", "2a", 0, 0, 0], ["Hf", "4e", 0, 0, 0.3524], ["N", "4e", 0, 0, 0.171]]}}, "notes_on_the_results": {"notes": ["Through its 5 N, Hf shares edges with 8 Hf, and corners with 4 Hf (Hf–N–Hf 166°). That count leaves out Rh.", "The relaxed crystal is itself among the listed phases, one built by analogy with a form of Ce₂RhN₂.", "No lower state came from starting with parallel or opposed spins. The first, coarse run had moments, which died in the relaxation."]}, "run_times": {"relaxation_and_ground_state": ["The learned potential PET-MAD, first guess at the structure, which DFT may not use (5 atoms): 8 s on 4 vCPUs (AMD EPYC).", "r²SCAN single point, 9 runs: from 6 s (5 atoms, 512 k-points, light settings) to 20 s (10 atoms, 256 k-points, spin-polarised, light settings) on 4 vCPUs (AMD EPYC), summing to 1.7 min.", "r²SCAN single point (10 atoms, 288 k-points, spin-polarised, light settings): 25 s on 16 vCPUs (AMD EPYC).", "r²SCAN relaxation, 3 runs (5 atoms): from 19 s to 23 s (both of those: 576 k-points, spin-polarised, 5 steps) on 4 vCPUs (AMD EPYC), summing to 64 s.", "r²SCAN single point with band energies (5 atoms, 800 k-points, bands at 313 k-points): 16 s on 4 vCPUs (AMD EPYC).", "r²SCAN single point with density of states (5 atoms, 486 k-points, 3,888-point k-mesh for the density of states): 9 s on 4 vCPUs (AMD EPYC).", "r²SCAN+SOC single point with density of states (5 atoms, 486 k-points, 3,888-point k-mesh for the density of states): 16 s on 16 vCPUs (AMD EPYC).", "Together these used 24 vCPU-minutes."]}}